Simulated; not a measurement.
{"formula": "Ba2ZnO3", "space_group": "C2/c", "property": "thermal expansion", "method": {"name": "the quasi-harmonic approximation to first order (Grüneisen's relation), by finite displacements in r²SCAN", "program": "The DFT code for the forces and stresses, with our own scripts for the phonons and their sums", "known_error": "In our test of r²SCAN on 31 insulators without moments, mostly simple and all bonded in three dimensions, the mean coefficient near 300 K was typically 9% from the measured one, and nine in ten were within 20%, while the seven whose axes were compared, all uniaxial, were typically 1 × 10⁻⁶/K off along an axis and 4 at worst, which a crystal that expands more may exceed."}, "notes": ["The phonons are frozen waves at 3 special wavevectors, in supercells of up to 48 atoms, with the crystal pulled and pushed by up to 0.8%.", "The modes and the stiffness are kept as at 0 K, so above 300 K a real crystal's coefficient usually rises further than these do.", "The full quasi-harmonic approximation, which lets the crystal soften as it swells, tends to overshoot in insulators. Here the full approximation takes each frequency as a straight line in the strain. In our test on seven cubic crystals, a fifth to a third of its rise over the first-order value came from that simplification.", "The middle third of the modes may mix unlike ones, so its mean frequency may be that of none of them.", "The listed modes are at the volume of 0 K, and their Grüneisen parameters are for pressure from all sides. A single mode's is less sure than a group's, above all at a low frequency.", "Left out are defects, melting and other changes of phase, and any anharmonicity beyond the modes' shift with strain.", "A mean coefficient is over the directions, and at one temperature unless a range is named. The bulk moduli are Reuss's bound. Those at 0 and 300 K are the static lattice's at those temperatures' volumes, so they have only the softening that comes from swelling. The modes are grouped by frequency, and their Grüneisen parameters are weighted by heat capacity. Those, the thermal pressures and any compliances are at the volume of 0 K with zero-point motion, and the mean coefficient is the thermal pressure over three times the modulus there.", "Wavevectors q are in the reciprocal axes of the conventional cell. After ≡ comes the shortest equivalent one.", "The remaining notes are on the crystal's structure and ground state.", "The gap in r²SCAN is typically 20 to 30% too narrow, by our tests."], "structure": {"cell": {"a": 5.849, "b": 11.374, "c": 12.585, "beta": 93.29}, "sites": [["Ba", "8f", 0.2336, 0.2051, 0.3474], ["Ba", "8f", 0.2409, 0.1037, 0.925], ["Zn", "8f", 0.2294, 0.4983, 0.8362], ["O", "4e", 0, 0.003, 0.25], ["O", "4e", 0, 0.4063, 0.25], ["O", "8f", 0.1818, 0.3297, 0.8669], ["O", "8f", 0.2271, 0.0985, 0.5352]], "relaxed_in": "r²SCAN", "starting_structure": "a measured one from the Crystallography Open Database"}, "values": {"mean_linear_expansion_at_300_K_1e-6_per_K": 13.0, "expansion_by_axis_at_300_K_1e-6_per_K": {"a": 14.7, "b": 9.2, "c": 14.6}, "principal_expansions_at_300_K_1e-6_per_K": [9.2, 11.1, 18.6], "mean_linear_expansion_by_temperature_1e-6_per_K": {"100 K": 8.3, "200 K": 11.7, "300 K": 13.0, "400 K": 13.5, "500 K": 13.8, "700 K": 14.1, "1000 K": null, "1300 K": null}, "mean_linear_expansion_from_300_to_1000_K_1e-6_per_K": null, "fully_quasi_harmonic_expansion_at_300_K_1e-6_per_K": 13.9, "mean_gruneisen_parameter_at_300_K": 1.46, "mean_frequency_by_third_of_the_modes_cm-1": {"lowest": 87, "middle": 185, "highest": 395}, "gruneisen_parameter_by_third_of_the_modes": {"lowest": 1.8, "middle": 1.3, "highest": 1.2}, "part_of_mean_expansion_by_third_of_the_modes_1e-6_per_K": {"lowest": 5.8, "middle": 4.1, "highest": 3.1}, "thermal_pressure_at_300_K_MPa_per_K": 3.1, "zero_point_swelling_percent_of_volume": 0.63, "volume_at_300_K_Å3_per_atom": 17.67, "density_at_300_K_g_per_cm3": 6.08, "static_bulk_modulus_GPa": 81, "bulk_modulus_at_0_K_GPa": 79, "bulk_modulus_at_300_K_GPa": 76, "heat_capacity_at_constant_pressure_at_300_K_J_per_K_mol_atoms": 22.5, "specific_heat_at_300_K_J_per_g_K": 0.348, "calculated_wavevectors": [{"at": "q = (0, 0, 1/2)", "percent_of_zone": 25.0, "modes_as_cm-1_and_gruneisen_parameter": [[33, 1.4], [33, 1.4], [34, 0.8], [34, 0.8], [64, 1.7], [64, 1.7], [75, 2.2], [75, 2.2], [82, 1.6], [82, 1.6], [88, 2.0], [88, 2.0], [90, 2.4], [90, 2.4], [97, 1.7], [97, 1.7], [106, 1.9], [106, 1.9], [110, 2.2], [110, 2.2], [118, 1.5], [118, 1.5], [123, 1.5], [123, 1.5], [134, 1.7], [134, 1.7], [135, 2.1], [135, 2.1], [159, 1.3], [159, 1.3], [160, 1.5], [160, 1.5], [165, 0.9], [165, 0.9], [170, 0.91], [170, 0.91], [178, 1.0], [178, 1.0], [199, 1.31], [199, 1.31], [202, 0.63], [202, 0.63], [218, 1.07], [218, 1.07], [232, 0.73], [232, 0.73], [251, 1.08], [251, 1.08], [256, 0.94], [256, 0.94], [269, 1.15], [269, 1.15], [303, 1.28], [303, 1.28], [329, 1.49], [329, 1.49], [339, 1.33], [339, 1.33], [364, 1.14], [364, 1.14], [408, 1.46], [408, 1.46], [430, 1.42], [430, 1.42], [465, 1.16], [465, 1.16], [472, 1.35], [472, 1.35], [505, 1.04], [505, 1.04], [603, 1.27], [603, 1.27]]}, {"at": "q = (1, 0, 1/2) ≡ (0, 1, 1/2)", "percent_of_zone": 25.0, "modes_as_cm-1_and_gruneisen_parameter": [[53, 2.0], [53, 2.0], [66, 1.7], [66, 1.7], [71, 2.0], [71, 2.0], [73, 1.4], [73, 1.4], [76, 0.9], [76, 0.9], [82, 1.6], [82, 1.6], [90, 2.1], [90, 2.1], [99, 1.3], [99, 1.3], [104, 0.9], [104, 0.9], [113, 1.7], [113, 1.7], [118, 2.3], [118, 2.3], [128, 1.5], [128, 1.5], [131, 1.4], [131, 1.4], [135, 1.5], [135, 1.5], [152, 1.8], [152, 1.8], [153, 1.6], [153, 1.6], [159, 1.6], [159, 1.6], [170, 1.31], [170, 1.31], [172, 0.96], [172, 0.96], [198, 1.12], [198, 1.12], [203, 0.87], [203, 0.87], [216, 1.17], [216, 1.17], [231, 1.02], [231, 1.02], [240, 1.2], [240, 1.2], [260, 0.46], [260, 0.46], [269, 1.23], [269, 1.23], [286, 1.54], [286, 1.54], [316, 1.19], [316, 1.19], [326, 1.28], [326, 1.28], [366, 1.27], [366, 1.27], [410, 1.32], [410, 1.32], [437, 1.55], [437, 1.55], [458, 1.16], [458, 1.16], [476, 1.25], [476, 1.25], [497, 1.13], [497, 1.13], [601, 1.24], [601, 1.24]]}, {"at": "q = (1/2, 1/2, 1/2)", "percent_of_zone": 50.0, "modes_as_cm-1_and_gruneisen_parameter": [[51, 2.3], [54, 3.4], [57, 3.1], [58, 1.9], [68, 2.1], [69, 2.5], [71, 1.6], [72, 1.9], [74, 2.0], [75, 2.5], [77, 1.5], [81, 2.2], [91, 1.8], [93, 1.8], [98, 1.8], [98, 1.1], [100, 0.9], [109, 1.5], [109, 1.7], [111, 1.1], [118, 1.4], [121, 1.3], [124, 0.8], [125, 1.5], [129, 1.7], [136, 1.6], [140, 1.1], [142, 1.4], [146, 2.1], [149, 1.9], [153, 1.8], [154, 1.9], [169, 1.4], [175, 1.33], [177, 1.06], [184, 1.0], [199, 1.04], [200, 1.04], [205, 1.35], [205, 1.78], [207, 1.37], [208, 1.23], [220, 1.11], [222, 1.26], [244, 1.38], [247, 1.29], [248, 1.34], [253, 1.17], [265, 1.38], [269, 1.32], [277, 1.14], [282, 1.36], [292, 1.37], [298, 1.38], [324, 1.23], [336, 1.19], [340, 1.33], [363, 1.09], [364, 0.95], [385, 1.06], [396, 1.25], [424, 1.39], [425, 1.41], [436, 1.55], [439, 1.58], [448, 1.13], [449, 1.36], [459, 1.18], [520, 0.91], [526, 0.94], [598, 1.29], [599, 1.29]]}]}, "measured": ["Measured: volume 17.36 Å³/atom (diffraction)."], "ground_state": {"method": "r²SCAN", "program": "dft", "energy_above_hull_meV_per_atom": 0, "magnetic_order": "none"}, "notes_on_the_results": {"notes": ["As a check, a set that samples the zone more coarsely (one special wavevector, in a supercell of 48 atoms) gives a mean coefficient of 13.5 × 10⁻⁶/K and a mean Grüneisen parameter of 1.52, both at 300 K. In one direction the two sets' coefficients differ by up to 2.8 × 10⁻⁶/K. Both sets were chosen by the learned potentials PET-OMAD and PET-MAD, which give 14.5 and 15.0 × 10⁻⁶/K for the mean coefficient at 300 K, on structures that the potentials relaxed and DFT didn't.", "By 1000 K its length in one direction has changed by over 1.7%, beyond which this first-order theory isn't trusted. At face value, and if the crystal stays solid, its mean coefficients in 10⁻⁶/K are 14.2 at 1000 K, 14.3 at 1300 K and an average of 13.9 from 300 to 1000 K, none of which is counted as a result.", "In the coarser set of wavevectors, the Grüneisen parameters of the groups of modes differ by up to 0.08, and their mean frequencies by up to 2%.", "No mode at these wavevectors has a negative Grüneisen parameter.", "In so low a symmetry the expansion's principal directions needn't be the cell's axes. That of the lowest coefficient lies at 90° to a, 0° to b and 90° to c, and that of the highest at 46° to a, 90° to b and 47° to c. At the rate that holds at 300 K, β changes by −0.43° for each 1000 K.", "In DFT the crystal has no imaginary mode at the wavevectors that were calculated for these numbers, near the volume that zero-point motion gives it. It is stable throughout the zone in the learned potentials PET-OMAD, PET-MAD and PET-OMat, on structures that the potentials relaxed and DFT didn't.", "A separate calculation of its harmonic spectrum, by frozen waves, found no imaginary mode at its own wavevectors."]}, "run_times": {"this_property": ["The learned potential PET-OMAD, relaxation, and quasi-harmonic phonons in supercells (24-atom unit cell): 3.3 min on 16 vCPUs (AMD EPYC).", "The learned potential PET-MAD, relaxation, and quasi-harmonic phonons in supercells (24-atom unit cell): 2.5 min on 16 vCPUs (Intel Xeon).", "The learned potential PET-OMat, relaxation, and quasi-harmonic phonons in supercells (24-atom unit cell): 3.6 min on 16 vCPUs (AMD EPYC).", "r²SCAN single point, 946 runs: from 5 s (24 atoms, 75 k-points) to 77 s (48 atoms, 24 k-points) on 16 vCPUs, summing to 6.5 h.", "Together these used 107 vCPU-hours."]}}